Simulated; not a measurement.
{"material": "amorphous Hf₂Nd₂O₇ on Si", "family": "amorphous insulators on silicon, germanium and other cubic channels", "design": {"channel": "Si", "host": "Hf", "guest": "Nd", "share": 0.5, "nitrogen": 0}, "what": "one periodic stack of amorphous Hf₂Nd₂O₇ and Si(001), with two interfaces", "formula": "Hf20Nd20O86Si88", "method": "A stack is periodic, with two abrupt interfaces on Si(001), and has no native oxide, interlayer, hydrogen or fixed charge. The insulator has just enough extra anions to take the electrons of the faces' cut bonds. The insulator was melted and quenched between the faces by the learned potential PET-MAD, with every mass set to 25 u, under restraints that keep the channel whole, its back bonds free of anions, the anions apart and the film unpolarised. Then r²SCAN relaxed it for up to about eight steps at one k-point, with the channel's inner planes held, and lined up the two sides by the potentials at their atoms. The insulator's edges are medians over 6 cells of the glass alone, which PET-MAD quenched and r²SCAN relaxed. They are from PBE0 with 1/ε∞ of exact exchange, in one snapshot of PET-MAD's zero-point and 300 K vibrations. The channel's edges are HSE06's at r²SCAN's lattice, with the valence edge raised as spin–orbit coupling raises r²SCAN's. The code is our DFT code, but for the channel's lattice and spin–orbit shift and the glass's ε∞, which are VASP's.", "check_against_measurements": {"summary": "This method failed its check, against internal photoemission from one group on 12 channels and photoemission from seven groups on silicon. Between channels, a change in the insulator's conduction edge over the channel's valence edge was 0.68 eV off (root mean square), where 0.5 was allowed and predicting no change gives 0.70. A change of insulator was 0.69 eV off for electrons, against 0.64, and 0.87 for holes, against 0.92. Without silica, both were about twice as far off as predicting no change. Against internal photoemission, the conduction edges of insulators other than silica lay 0.5 eV too low on silicon, on average, and 0.5 eV too high on germanium. Barriers for holes were 0.7 eV too high on average, and Al₂O₃'s and HfO₂'s on silicon 0.9 to 2.3 eV too high. Nine of the alloy channels weren't compared, SiGe among them. The channel's gap, which the barrier for electrons subtracts, is unchecked, as are the density, the permittivity and the bonds.", "properties": {}}, "known_limit": "Where our DFT code holds a lanthanide's 4f shell in the core, it uses pslibrary's PAW files with an added f projector. That projector was set by agreement with VASP, so a repeat in VASP isn't wholly independent.", "caveats": ["The potential feels no long-range field, and it sets where the ions near the interface end up, and so the interface's dipole. Melting eight pairs again in r²SCAN moved their mean barriers by up to 0.7 eV, and the standard errors leave that out.", "A stack has a gap if r²SCAN gives it over 0.3 eV at its one k-point. The others are averaged in, and the mean is unsound if they are the majority.", "The learned potential treated Nd as La. DFT has Nd with its 4f shell in the core, so the edges leave out any 4f levels.", "By our own rule, a cell is partly crystallised if its cations' strongest Bragg peak is over half a perfect crystal's. Glassy ones have 0.15 to 0.4 of it, and some lie between.", "The hybrid's gaps of these glasses can miss those of real films by about 2 eV either way. Silica's is 9.9 eV against a measured 8.9 (Afanas'ev and Stesmans, 2000)."], "against_photoemission": "This very pair wasn't compared. In the check's Al₂Hf₂O₇ on Si, the insulator's conduction edge over the channel's valence edge is 0.76 eV below one group's measured value, and the barrier for holes is 1.77 eV above one group's measured value. In the check's HfO₂ on Si, the insulator's conduction edge over the channel's valence edge is 0.65 eV below the median of 3 series of measurements (whose values span 0.1 eV), and the barrier for holes is 1.12 eV above the median of 6 series of measurements (whose values span 0.6 eV). In the check's Hf₀.₇Si₀.₃O₂ on Si, the insulator's conduction edge over the channel's valence edge is 0.37 eV below the median of 2 series of measurements (whose values span 0.5 eV), and the barrier for holes is 1.20 eV above the median of 2 series of measurements (whose values span 0.6 eV). In the check's Hf₀.₉Si₀.₁O₂ on Si, the insulator's conduction edge over the channel's valence edge is 0.25 eV below one group's measured value, and the barrier for holes is 0.63 eV above one group's measured value. This design may miss by another amount.", "this_stack": {"electron_barrier_ev": 1.687, "hole_barrier_ev": 2.844, "r2scan_gap_at_one_k_point_ev": 1.121}, "mean_of_all_stacks": {"electron_barrier_ev": 1.567, "hole_barrier_ev": 2.965, "percent_with_a_gap": 100.0}, "partly_crystallised": false, "strongest_bragg_peak_of_the_cations": 0.41, "mean_atom_of_the_channel_faces": {"bonds_to_insulator_anions": 2.0, "bonds_to_insulator_cations": 0.062, "bonds_along_the_face": 0.0, "share_with_under_four_bonds": 0.0}, "largest_force_left_ev_angstrom": 0.141, "quench_ps": 13.8, "structure_from_learned_potential": {"lattice_angstrom": [[10.88, 0.0, 0.0], [0.0, 10.88, 0.0], [0.0, 0.0, 32.658]], "sites_fractional": [["Si", 0.979, 0.9632, 0.4187], ["Si", 0.2707, 0.2458, 0.4199], ["Si", 0.0197, 0.5211, 0.4138], ["Si", 0.2258, 0.7271, 0.4157], ["Si", 0.52, 0.0233, 0.4192], ["Si", 0.7367, 0.2251, 0.4191], ["Si", 0.4717, 0.4625, 0.4187], ["Si", 0.7631, 0.7671, 0.4074], ["Si", 0.1283, 0.3665, 0.3785], ["Si", 0.3769, 0.1187, 0.3744], ["Si", 0.1228, 0.8693, 0.3738], ["Si", 0.3722, 0.6153, 0.3774], ["Si", 0.6271, 0.3697, 0.3777], ["Si", 0.8773, 0.1171, 0.3779], ["Si", 0.6184, 0.8821, 0.3734], ["Si", 0.8763, 0.621, 0.3712], ["Si", 0.9998, 0.2468, 0.3356], ["Si", 0.2483, 0.9973, 0.3335], ["Si", 0.9991, 0.7495, 0.3312], ["Si", 0.248, 0.4944, 0.3341], ["Si", 0.5005, 0.2492, 0.3337], ["Si", 0.7505, 0.0019, 0.3329], ["Si", 0.4958, 0.7461, 0.3347], ["Si", 0.7456, 0.4955, 0.3334], ["Si", 0.125, 0.125, 0.2915], ["Si", 0.375, 0.375, 0.2915], ["Si", 0.125, 0.625, 0.2915], ["Si", 0.375, 0.875, 0.2915], ["Si", 0.625, 0.125, 0.2915], ["Si", 0.875, 0.375, 0.2915], ["Si", 0.625, 0.625, 0.2915], ["Si", 0.875, 0.875, 0.2915], ["Si", 0.0, 0.0, 0.2499], ["Si", 0.25, 0.25, 0.2499], ["Si", 0.0, 0.5, 0.2499], ["Si", 0.25, 0.75, 0.2499], ["Si", 0.5, 0.0, 0.2499], ["Si", 0.75, 0.25, 0.2499], ["Si", 0.5, 0.5, 0.2499], ["Si", 0.75, 0.75, 0.2499], ["Si", 0.125, 0.375, 0.2082], ["Si", 0.375, 0.125, 0.2082], ["Si", 0.125, 0.875, 0.2082], ["Si", 0.375, 0.625, 0.2082], ["Si", 0.625, 0.375, 0.2082], ["Si", 0.875, 0.125, 0.2082], ["Si", 0.625, 0.875, 0.2082], ["Si", 0.875, 0.625, 0.2082], ["Si", 0.0, 0.25, 0.1666], ["Si", 0.25, 0.0, 0.1666], ["Si", 0.0, 0.75, 0.1666], ["Si", 0.25, 0.5, 0.1666], ["Si", 0.5, 0.25, 0.1666], ["Si", 0.75, 0.0, 0.1666], ["Si", 0.5, 0.75, 0.1666], ["Si", 0.75, 0.5, 0.1666], ["Si", 0.125, 0.125, 0.1249], ["Si", 0.375, 0.375, 0.1249], ["Si", 0.125, 0.625, 0.1249], ["Si", 0.375, 0.875, 0.1249], ["Si", 0.625, 0.125, 0.1249], ["Si", 0.875, 0.375, 0.1249], ["Si", 0.625, 0.625, 0.1249], ["Si", 0.875, 0.875, 0.1249], ["Si", 0.9984, 0.0052, 0.0836], ["Si", 0.2475, 0.2534, 0.0821], ["Si", 0.0029, 0.4955, 0.0849], ["Si", 0.2561, 0.7461, 0.0841], ["Si", 0.506, 0.9965, 0.083], ["Si", 0.7551, 0.2456, 0.0805], ["Si", 0.5, 0.5034, 0.0802], ["Si", 0.749, 0.7476, 0.0845], ["Si", 0.1254, 0.3852, 0.0386], ["Si", 0.3739, 0.1205, 0.0438], ["Si", 0.1275, 0.8751, 0.0474], ["Si", 0.3725, 0.6309, 0.036], ["Si", 0.6382, 0.3829, 0.0398], ["Si", 0.8838, 0.1199, 0.0351], ["Si", 0.6383, 0.8734, 0.0401], ["Si", 0.8743, 0.6177, 0.0461], ["Si", 0.9883, 0.2755, 0.9958], ["Si", 0.256, 0.9814, 0.0031], ["Si", 0.0035, 0.7446, 0.0107], ["Si", 0.2079, 0.5455, 0.995], ["Si", 0.4885, 0.2663, 0.0081], ["Si", 0.8011, 0.9495, 0.9956], ["Si", 0.4863, 0.783, 0.9982], ["Si", 0.7836, 0.4917, 0.996], ["O", 0.7423, 0.9273, 0.8471], ["Nd", 0.8888, 0.7891, 0.507], ["O", 0.3756, 0.8894, 0.9917], ["O", 0.4009, 0.0751, 0.8166], ["O", 0.2869, 0.7579, 0.9108], ["Nd", 0.4028, 0.9608, 0.9189], ["O", 0.6637, 0.7541, 0.7784], ["Hf", 0.1177, 0.1425, 0.9019], ["O", 0.3766, 0.606, 0.8366], ["O", 0.7382, 0.4638, 0.6955], ["Hf", 0.5849, 0.6543, 0.4906], ["O", 0.2215, 0.9907, 0.8736], ["O", 0.8831, 0.381, 0.9827], ["O", 0.8943, 0.4292, 0.6184], ["Hf", 0.3862, 0.3476, 0.6222], ["Hf", 0.0408, 0.7847, 0.6007], ["Nd", 0.3319, 0.5354, 0.7672], ["O", 0.1266, 0.5567, 0.8726], ["O", 0.7217, 0.6236, 0.5254], ["Hf", 0.0229, 0.6456, 0.8263], ["O", 0.2443, 0.4945, 0.9486], ["O", 0.9211, 0.7524, 0.7816], ["O", 0.1293, 0.6171, 0.6137], ["Nd", 0.8734, 0.0351, 0.68], ["O", 0.7262, 0.191, 0.7016], ["O", 0.2517, 0.174, 0.4633], ["Hf", 0.2953, 0.5901, 0.8908], ["Nd", 0.3924, 0.9649, 0.6142], ["Hf", 0.7256, 0.1787, 0.7652], ["O", 0.9283, 0.7065, 0.8811], ["Nd", 0.4301, 0.2391, 0.5088], ["O", 0.5148, 0.2347, 0.9594], ["O", 0.4813, 0.5884, 0.7186], ["O", 0.9027, 0.5012, 0.8278], ["Hf", 0.7892, 0.8872, 0.7906], ["O", 0.9703, 0.2513, 0.6887], ["O", 0.398, 0.5297, 0.6386], ["O", 0.4931, 0.7827, 0.5163], ["O", 0.9531, 0.4739, 0.4544], ["O", 0.4695, 0.9906, 0.4646], ["O", 0.0614, 0.8516, 0.5452], ["O", 0.0736, 0.9948, 0.6957], ["O", 0.6001, 0.1431, 0.529], ["O", 0.9135, 0.8806, 0.6329], ["O", 0.8704, 0.8566, 0.428], ["O", 0.5502, 0.3458, 0.6585], ["Nd", 0.5814, 0.3959, 0.8499], ["Nd", 0.9234, 0.4521, 0.9011], ["Hf", 0.3753, 0.2035, 0.7738], ["O", 0.746, 0.9761, 0.9509], ["O", 0.7542, 0.3704, 0.5424], ["O", 0.3907, 0.781, 0.7806], ["Nd", 0.0838, 0.8371, 0.9072], ["O", 0.9102, 0.8369, 0.9824], ["Hf", 0.8954, 0.3718, 0.5016], ["O", 0.67, 0.1854, 0.8261], ["O", 0.5774, 0.9281, 0.5847], ["O", 0.0287, 0.9805, 0.4647], ["O", 0.6952, 0.7193, 0.4491], ["O", 0.2074, 0.8398, 0.6245], ["O", 0.2138, 0.9828, 0.7725], ["O", 0.2112, 0.2784, 0.7553], ["Hf", 0.7961, 0.5278, 0.5747], ["Nd", 0.7301, 0.7536, 0.9152], ["O", 0.4065, 0.1665, 0.6384], ["O", 0.2256, 0.6877, 0.7062], ["Nd", 0.7045, 0.795, 0.6214], ["O", 0.7702, 0.5661, 0.9532], ["O", 0.3729, 0.3644, 0.0014], ["O", 0.3557, 0.3453, 0.5631], ["O", 0.1185, 0.6269, 0.4286], ["Hf", 0.5803, 0.5399, 0.6701], ["O", 0.377, 0.0302, 0.5412], ["Nd", 0.1079, 0.8389, 0.7396], ["O", 0.9825, 0.2517, 0.535], ["Nd", 0.7949, 0.1458, 0.556], ["O", 0.8086, 0.176, 0.625], ["O", 0.0387, 0.2392, 0.9504], ["O", 0.6284, 0.643, 0.8695], ["Nd", 0.5189, 0.8238, 0.7196], ["O", 0.1444, 0.7911, 0.8278], ["O", 0.7491, 0.932, 0.5225], ["Hf", 0.8242, 0.3229, 0.6644], ["O", 0.7938, 0.2661, 0.4624], ["O", 0.1997, 0.0072, 0.9576], ["O", 0.6335, 0.9922, 0.7737], ["O", 0.5878, 0.5323, 0.7965], ["O", 0.8286, 0.3277, 0.7711], ["O", 0.4343, 0.7831, 0.652], ["Nd", 0.0302, 0.3408, 0.7961], ["O", 0.9782, 0.0205, 0.901], ["Hf", 0.3687, 0.3385, 0.94], ["Nd", 0.7634, 0.5521, 0.7611], ["O", 0.274, 0.7931, 0.4562], ["O", 0.1142, 0.5414, 0.784], ["O", 0.5386, 0.7723, 0.9521], ["O", 0.5123, 0.5055, 0.4649], ["O", 0.2141, 0.3352, 0.6403], ["O", 0.8612, 0.0332, 0.7598], ["O", 0.0983, 0.6552, 0.9825], ["O", 0.6718, 0.7115, 0.6853], ["Hf", 0.5361, 0.1665, 0.6873], ["O", 0.8746, 0.7025, 0.5814], ["O", 0.3772, 0.3501, 0.4335], ["O", 0.4015, 0.3557, 0.8055], ["O", 0.2904, 0.2061, 0.9112], ["O", 0.9607, 0.5079, 0.5397], ["O", 0.4708, 0.8672, 0.8516], ["Nd", 0.2278, 0.96, 0.4934], ["O", 0.3773, 0.1177, 0.7167], ["O", 0.4332, 0.4544, 0.8999], ["O", 0.6585, 0.5797, 0.613], ["O", 0.7617, 0.3362, 0.8918], ["O", 0.5494, 0.2331, 0.7495], ["O", 0.623, 0.1301, 0.4292], ["Hf", 0.2818, 0.6784, 0.6499], ["Nd", 0.0889, 0.4156, 0.5868], ["Hf", 0.5715, 0.0245, 0.8338], ["O", 0.5855, 0.9942, 0.674], ["Hf", 0.2905, 0.905, 0.8195], ["O", 0.041, 0.2622, 0.8637], ["Nd", 0.7812, 0.1253, 0.8981], ["Hf", 0.5583, 0.9574, 0.5244], ["O", 0.57, 0.0692, 0.8925], ["Nd", 0.1797, 0.1792, 0.6919], ["Hf", 0.5319, 0.7013, 0.8225]]}, "structure_after_r2scan": {"lattice_angstrom": [[10.88, 0.0, 0.0], [0.0, 10.88, 0.0], [0.0, 0.0, 32.658]], "sites_fractional": [["Si", 0.98, 0.9669, 0.4179], ["Si", 0.2681, 0.2482, 0.4194], ["Si", 0.0205, 0.5223, 0.412], ["Si", 0.2244, 0.7274, 0.4152], ["Si", 0.5155, 0.0285, 0.4199], ["Si", 0.7374, 0.2247, 0.421], ["Si", 0.4687, 0.4626, 0.4194], ["Si", 0.7666, 0.7704, 0.4082], ["Si", 0.128, 0.3674, 0.3776], ["Si", 0.376, 0.122, 0.3743], ["Si", 0.123, 0.8705, 0.3737], ["Si", 0.3718, 0.6153, 0.3775], ["Si", 0.627, 0.3702, 0.3795], ["Si", 0.8771, 0.1199, 0.3782], ["Si", 0.6163, 0.8819, 0.3752], ["Si", 0.8754, 0.6234, 0.3711], ["Si", 0.9994, 0.247, 0.335], ["Si", 0.2488, 0.9981, 0.3333], ["Si", 0.9992, 0.7506, 0.331], ["Si", 0.2483, 0.4947, 0.3336], ["Si", 0.5019, 0.2509, 0.3339], ["Si", 0.7494, 0.0016, 0.3336], ["Si", 0.4966, 0.7462, 0.3348], ["Si", 0.745, 0.4956, 0.3338], ["Si", 0.125, 0.125, 0.2915], ["Si", 0.375, 0.375, 0.2915], ["Si", 0.125, 0.625, 0.2915], ["Si", 0.375, 0.875, 0.2915], ["Si", 0.625, 0.125, 0.2915], ["Si", 0.875, 0.375, 0.2915], ["Si", 0.625, 0.625, 0.2915], ["Si", 0.875, 0.875, 0.2915], ["Si", 0.0, 0.0, 0.2499], ["Si", 0.25, 0.25, 0.2499], ["Si", 0.0, 0.5, 0.2499], ["Si", 0.25, 0.75, 0.2499], ["Si", 0.5, 0.0, 0.2499], ["Si", 0.75, 0.25, 0.2499], ["Si", 0.5, 0.5, 0.2499], ["Si", 0.75, 0.75, 0.2499], ["Si", 0.125, 0.375, 0.2082], ["Si", 0.375, 0.125, 0.2082], ["Si", 0.125, 0.875, 0.2082], ["Si", 0.375, 0.625, 0.2082], ["Si", 0.625, 0.375, 0.2082], ["Si", 0.875, 0.125, 0.2082], ["Si", 0.625, 0.875, 0.2082], ["Si", 0.875, 0.625, 0.2082], ["Si", 0.0, 0.25, 0.1666], ["Si", 0.25, 0.0, 0.1666], ["Si", 0.0, 0.75, 0.1666], ["Si", 0.25, 0.5, 0.1666], ["Si", 0.5, 0.25, 0.1666], ["Si", 0.75, 0.0, 0.1666], ["Si", 0.5, 0.75, 0.1666], ["Si", 0.75, 0.5, 0.1666], ["Si", 0.125, 0.125, 0.1249], ["Si", 0.375, 0.375, 0.1249], ["Si", 0.125, 0.625, 0.1249], ["Si", 0.375, 0.875, 0.1249], ["Si", 0.625, 0.125, 0.1249], ["Si", 0.875, 0.375, 0.1249], ["Si", 0.625, 0.625, 0.1249], ["Si", 0.875, 0.875, 0.1249], ["Si", 0.9973, 0.0064, 0.0835], ["Si", 0.247, 0.2549, 0.082], ["Si", 0.0012, 0.4967, 0.0847], ["Si", 0.255, 0.7478, 0.0839], ["Si", 0.5037, 0.9984, 0.0825], ["Si", 0.753, 0.2475, 0.0806], ["Si", 0.4986, 0.5049, 0.08], ["Si", 0.747, 0.7495, 0.0843], ["Si", 0.1247, 0.3875, 0.0383], ["Si", 0.3718, 0.1231, 0.0427], ["Si", 0.1265, 0.8778, 0.0471], ["Si", 0.371, 0.6334, 0.0352], ["Si", 0.6365, 0.3845, 0.0392], ["Si", 0.8818, 0.1231, 0.0352], ["Si", 0.6367, 0.8752, 0.0395], ["Si", 0.8719, 0.6198, 0.0461], ["Si", 0.9854, 0.2798, 0.9963], ["Si", 0.2535, 0.9832, 0.002], ["Si", 0.0009, 0.7477, 0.0109], ["Si", 0.2039, 0.5497, 0.9949], ["Si", 0.484, 0.2717, 0.0072], ["Si", 0.7986, 0.954, 0.9949], ["Si", 0.4832, 0.7872, 0.9976], ["Si", 0.7825, 0.4945, 0.9956], ["O", 0.7371, 0.9501, 0.8436], ["Nd", 0.8651, 0.8093, 0.5097], ["O", 0.375, 0.895, 0.9903], ["O", 0.3819, 0.0861, 0.814], ["O", 0.2745, 0.758, 0.9095], ["Nd", 0.3903, 0.9492, 0.9167], ["O", 0.6509, 0.7567, 0.7776], ["Hf", 0.1065, 0.1511, 0.9015], ["O", 0.3637, 0.6133, 0.8363], ["O", 0.7165, 0.48, 0.6964], ["Hf", 0.5725, 0.6702, 0.4879], ["O", 0.212, 0.9967, 0.8727], ["O", 0.8825, 0.3859, 0.9811], ["O", 0.8704, 0.4445, 0.6164], ["Hf", 0.362, 0.3643, 0.6207], ["Hf", 0.0243, 0.8015, 0.5999], ["Nd", 0.3078, 0.5647, 0.7681], ["O", 0.1096, 0.5576, 0.8718], ["O", 0.6974, 0.6562, 0.5284], ["Hf", 0.0057, 0.6577, 0.8265], ["O", 0.2398, 0.499, 0.9484], ["O", 0.9107, 0.7641, 0.7798], ["O", 0.1072, 0.6335, 0.613], ["Nd", 0.8571, 0.0605, 0.6755], ["O", 0.7015, 0.202, 0.6991], ["O", 0.2402, 0.1767, 0.4626], ["Hf", 0.2789, 0.5895, 0.8897], ["Nd", 0.3776, 0.9766, 0.6182], ["Hf", 0.7054, 0.1835, 0.7619], ["O", 0.9181, 0.7149, 0.8825], ["Nd", 0.3921, 0.2435, 0.5121], ["O", 0.5108, 0.2433, 0.9584], ["O", 0.4606, 0.6022, 0.7191], ["O", 0.879, 0.5163, 0.8272], ["Hf", 0.7717, 0.8943, 0.7877], ["O", 0.9347, 0.2676, 0.6809], ["O", 0.3759, 0.5453, 0.639], ["O", 0.4806, 0.8031, 0.5098], ["O", 0.9532, 0.4686, 0.4516], ["O", 0.4554, 0.0078, 0.465], ["O", 0.0463, 0.8631, 0.5437], ["O", 0.0554, 0.0234, 0.6924], ["O", 0.5718, 0.1618, 0.53], ["O", 0.8928, 0.8939, 0.6336], ["O", 0.8729, 0.8603, 0.4291], ["O", 0.5374, 0.3648, 0.6557], ["Nd", 0.5639, 0.3892, 0.8471], ["Nd", 0.9026, 0.4582, 0.8989], ["Hf", 0.3464, 0.2172, 0.772], ["O", 0.745, 0.9772, 0.9494], ["O", 0.7375, 0.3939, 0.5383], ["O", 0.3753, 0.7828, 0.7796], ["Nd", 0.0763, 0.8484, 0.9047], ["O", 0.9068, 0.8401, 0.9824], ["Hf", 0.8887, 0.3884, 0.5014], ["O", 0.6446, 0.195, 0.8233], ["O", 0.5504, 0.9245, 0.5852], ["O", 0.0287, 0.9916, 0.4638], ["O", 0.7046, 0.7221, 0.4511], ["O", 0.1901, 0.8557, 0.6246], ["O", 0.2023, 0.985, 0.7695], ["O", 0.1678, 0.2768, 0.7599], ["Hf", 0.778, 0.5466, 0.5725], ["Nd", 0.7284, 0.7593, 0.9186], ["O", 0.3989, 0.1841, 0.6314], ["O", 0.1946, 0.7052, 0.707], ["Nd", 0.6917, 0.8062, 0.6199], ["O", 0.7679, 0.5692, 0.9524], ["O", 0.3683, 0.3694, 0.0012], ["O", 0.3173, 0.3665, 0.5626], ["O", 0.1192, 0.6254, 0.4282], ["Hf", 0.56, 0.5594, 0.6699], ["O", 0.3548, 0.0407, 0.5422], ["Nd", 0.0794, 0.8636, 0.7352], ["O", 0.9715, 0.2778, 0.5393], ["Nd", 0.7687, 0.172, 0.5517], ["O", 0.7683, 0.1899, 0.6206], ["O", 0.038, 0.2381, 0.952], ["O", 0.6198, 0.6717, 0.8705], ["Nd", 0.5025, 0.8305, 0.7201], ["O", 0.1298, 0.799, 0.8303], ["O", 0.7329, 0.9603, 0.5258], ["Hf", 0.7841, 0.3395, 0.6594], ["O", 0.7916, 0.263, 0.4655], ["O", 0.1955, 0.0031, 0.9563], ["O", 0.6131, 0.9934, 0.7723], ["O", 0.5836, 0.5352, 0.7997], ["O", 0.8133, 0.3295, 0.7706], ["O", 0.4097, 0.7937, 0.6556], ["Nd", 0.0095, 0.355, 0.7997], ["O", 0.9673, 0.0299, 0.8994], ["Hf", 0.362, 0.3418, 0.9393], ["Nd", 0.7514, 0.5552, 0.7627], ["O", 0.2692, 0.7948, 0.456], ["O", 0.0952, 0.5487, 0.7851], ["O", 0.5328, 0.7778, 0.951], ["O", 0.5074, 0.5151, 0.4645], ["O", 0.1912, 0.3504, 0.6403], ["O", 0.8381, 0.0333, 0.752], ["O", 0.0943, 0.6581, 0.9825], ["O", 0.6516, 0.7293, 0.6837], ["Hf", 0.5104, 0.1864, 0.6848], ["O", 0.8588, 0.7205, 0.5807], ["O", 0.3748, 0.35, 0.4356], ["O", 0.3797, 0.3727, 0.7989], ["O", 0.2794, 0.2114, 0.9114], ["O", 0.9421, 0.5323, 0.5371], ["O", 0.4523, 0.8748, 0.8487], ["Nd", 0.2194, 0.9603, 0.492], ["O", 0.3405, 0.1739, 0.7106], ["O", 0.4203, 0.4522, 0.8962], ["O", 0.6432, 0.5956, 0.6128], ["O", 0.7446, 0.3347, 0.8888], ["O", 0.5285, 0.229, 0.7487], ["O", 0.6277, 0.1248, 0.4296], ["Hf", 0.2577, 0.6926, 0.651], ["Nd", 0.0658, 0.4314, 0.587], ["Hf", 0.5521, 0.0326, 0.8321], ["O", 0.5358, 0.0085, 0.6755], ["Hf", 0.2757, 0.911, 0.8176], ["O", 0.0239, 0.2768, 0.8658], ["Nd", 0.7653, 0.1224, 0.8949], ["Hf", 0.5381, 0.9739, 0.5263], ["O", 0.5568, 0.0645, 0.8916], ["Nd", 0.1387, 0.2137, 0.6937], ["Hf", 0.522, 0.7046, 0.8227]]}, "definitions": "The barrier for holes is the channel's valence edge less the insulator's, and that for electrons is the insulator's conduction edge less the channel's. By our own rule, the glass's valence edge passes over one filled level for every 20 anions, which in oxides usually puts it 0.2 to 0.7 eV under the highest, and with nitrogen can put it further. Its conduction edge passes over up to as many empty levels that are spread over fewer than ten atoms.", "run_times": ["r²SCAN and HSE06 on the channel's crystal in our DFT code (8 atoms): 26 s on 16 vCPUs (Intel Xeon).", "melt, quench and vibrations of the glass with PET-MAD, 6 runs (99 atoms): 936 to 2,551 s each on 4 vCPUs (AMD EPYC, Intel Xeon).", "r²SCAN relaxation of the glass in our DFT code, 6 runs (99 atoms): 188 to 785 s each on 16 vCPUs (AMD EPYC, Intel Xeon).", "levels of the glass in our DFT code, once with HSE06 and twice with dielectric-dependent PBE0, 6 runs (99 atoms): 411 to 823 s each on 16 vCPUs (AMD EPYC, Intel Xeon).", "melt and quench of the insulator on the channel with PET-MAD, 10 runs (214 atoms): 956 to 1,427 s each on 16 vCPUs (AMD EPYC).", "r²SCAN relaxation of the stack in our DFT code, 10 runs (214 atoms): 167 to 447 s each on 16 vCPUs (AMD EPYC, Intel Xeon)."]}